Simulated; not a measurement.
{"defect": "a vacancy of O", "place": "2.1 Å from the electrode's outer plane at interface 1", "stack": "monoclinic HfO₂(001) between TaC(001) electrodes", "series": ["A vacancy of O (3-fold in the interior), in a stack of monoclinic HfO₂(001) between TaC(001) electrodes, by its depth", "A vacancy of O at the interface, for monoclinic HfO₂ between electrodes, by the electrode", "A vacancy of O (4-fold in the interior), in a stack of monoclinic HfO₂(001) between TaC(001) electrodes, by its depth"], "model": "The clean cell has 310 atoms and an area of 132 Å², with sides of 11.5 and 11.6 Å. It repeats the electrode and the oxide with no vacuum, so it's a shorted capacitor with two interfaces, whose outer planes of metal are 19.3 Å apart. The electrode is 5 atomic planes of rock-salt TaC(001). It's strained by +1.8% and +0.5% in the plane, to fit the oxide, which has r²SCAN's lattice. The oxide has its exact formula, with no further oxygen for the electrode. From interface 1 to 2, its planes of 10 cations have 13, 17, 20, 20, 20, 18 and 12 O atoms before, between and after them. The electrode has drawn O outwards, so that the oxide's outer layers are rebuilt and have O vacancies of their own. The learned potential PET-MAD annealed its faces from 2200 K, with springs that kept the electrode whole and the layers from mixing. r²SCAN took the lowest of 2 such stacks, tried 14 local disturbances on it (none of the last round lowered it by over 0.06 eV), and relaxed its atoms and period. It is one model, and a real interface has many structures. ", "method": "Plane-wave PAW DFT, with waves that fade out about a cutoff of 510 eV and end at 561, a shifted 2×2×1 k-mesh and 0.2 eV of Gaussian smearing, extrapolated to none. The meta-GGA r²SCAN relaxed all the atoms. The screened hybrid HSE06, the meta-GGA LAK and the GGA PBEsol are single points on its structures. Each functional's last run had a search for lower electronic states, and a free spin unless a note says otherwise. A hybrid gives the oxide the widest gap of these, and is the least suited to the metal. The learned potential PET-MAD relaxed 9 starts at this site. r²SCAN relaxed 3 of the resulting forms. Before r²SCAN's lowest form was chosen, another learned potential relaxed 64 distortions of the best so far, and r²SCAN relaxed 3 of the new forms that it gave. The lattice is the clean stack's. Every formation energy includes r²SCAN's step to a 4×4×1 mesh, which is +0.02 eV. The oxide's band edges are its bulk's in the same functional, lined up by the potential at its inner atoms. The cell is neutral, so any charge on the defect comes from the electrodes, whose Fermi level sets it. Every value is for this cell's 7.5 × 10¹³ defects per cm², with no correction to a lone defect. Inside the oxide that density favours smaller charges, lowers a positive defect's levels and raises a negative one's. No value has vibrations or temperature.", "known_errors": "Against 10 measured barriers for electrons, in stacks with stoichiometric interfaces, HSE06 was 1.34 eV off on average (42% of their size), mostly too low. That failed our check, as it did no better between like cases than predicting no change. Against 8 measured barriers for electrons, in stacks with oxidised interfaces, HSE06 was 0.80 eV off on average (25% of their size), mostly too low. That failed our check, as it did no better between like cases than predicting no change. A defect's shift of the barrier had the measured sign in 9 of 9 cases in HSE06, as a median over sites, though 7 of those medians were under 0.1 eV. No formation energy or size of a shift was checked. Where this model's barriers differ from a real gate's, a defect inside the oxide can take another charge there, and its energy differs by about its charge times that. In r²SCAN, doubling the cell's area (at one k-point) lowered the formation energies of charged defects inside the oxide by 0.07 to 0.21 eV in HfO₂ (four cases, averaging 3.5% of their mean size) and by 0.4 to 0.5 eV in SiO₂ (three, 23%). It moved two in amorphous Al₂O₃ by −0.1 and +0.7 eV, the second of which had rebuilt the small cell's glass, and two at an interface by up to 0.06 eV. A harder search, from other random starts, agreed within 0.02 eV in 22 of 23 sampled cases, and lowered one O vacancy in a glass by 1.4 eV (23%). Both used only PET-MAD. Further starts from another learned potential lowered 5 of 50 cases by over 0.1 eV, by a median of 0.4 eV (19%) and up to 4.8, and the method says whether this case had those. No search annealed, so a lower form can still be missed, above all in a glass.", "notes": ["In r²SCAN Hf142 has left its site, 2.5 Å from the electrode's outer plane at interface 1, for a place 2.1 Å away and 2.4 Å from the electrode's outer plane at interface 1. So the values are of the defect together with that rearrangement."], "conventions": "A formation energy exchanges atoms with O₂ molecules. Edges and peaks count from the Fermi level, and the near atoms' places from the defect, with z rising through the oxide from interface 1 to 2. The barrier runs from the Fermi level to the oxide's conduction edge. The bands' shift fades towards a far electrode because the two are shorted. The barrier's shift follows that of the bands back to the nearer interface, and a positive one raises the electrode's effective work function. A peak is one in the density of Kohn–Sham states on the oxide's atoms near the defect, between −5 and +2.8 eV, and isn't a charge transition level. An orbital of both spins that lay wholly on those atoms would count as two states. The energy of moving this site's O atom elsewhere is the vacancy's formation energy plus that of the O in its new place, in a separate cell with r²SCAN's structure, so the two don't interact. A negative scavenging energy means that the electrode's interior would take it. An O that is added at the interface often takes another's site and pushes that one along it or into the oxide, so its energy depends on this model's structure.", "the_site_in_the_clean_stack_in_r²SCAN": [{"atom": "O133", "bonds_angstrom": ["Hf 1.93", "Hf 2.08", "Ta 2.18"], "bader_charge": -1.3}], "formation_energy_eV": {"HSE06": 4.84, "LAK": 5.21, "r²SCAN": 5.14, "PBEsol": 4.77}, "scavenging_energies_eV": {"between the electrode's inner atoms": {"HSE06": 6.32, "LAK": 6.89, "r²SCAN": 6.35, "PBEsol": 5.84}, "in a vacancy of C that the electrode already has": {"HSE06": 2.55, "LAK": 2.55, "r²SCAN": 2.31, "PBEsol": 2.14}}, "moving_its_O_to_the_nearer_interface_eV": {"HSE06": 1.22, "LAK": 1.0, "r²SCAN": 1.14, "PBEsol": 1.12}, "shift_of_that_barrier_eV": {"HSE06": 0.0, "LAK": -0.01, "r²SCAN": -0.02, "PBEsol": -0.03}, "agreement_of_the_functionals": {"formation_energy": "the same sign in all, with a spread of 0.44 eV, or 9% of its mean size", "shift_of_the_barrier": "within 0.02 eV of zero in some, with a spread of 0.03 eV"}, "relaxed_structure": {"r²SCAN": {"bonds_angstrom": {"Hf142": {"O157": 2.02, "O138": 2.11, "O154": 2.18, "O163": 2.18, "C112": 2.34}, "Hf149": {"O139": 1.98, "O158": 2.02, "C120": 2.24, "O154": 2.28, "O169": 2.34}, "Ta123": {"C89": 2.14, "C105": 2.2, "C111": 2.22, "C112": 2.25, "C120": 2.33}}, "distances_across_the_vacancy_angstrom": {"Hf142–Ta123": {"now": 3.16, "clean": 3.07}, "Hf149–Ta123": {"now": 3.46, "clean": 3.3}, "Hf142–Hf149": {"now": 3.31, "clean": 3.96}}, "new_bonds_between_host_atoms_angstrom": {"C112–Hf142": 2.34, "O138–Hf142": 2.11, "Hf142–O154": 2.18}, "broken_bonds_angstrom": {"C111–Hf142": 3.74, "Hf142–O152": 3.6}, "largest_move_of_a_host_atom_angstrom": {"within 5 Å": 2.07, "beyond": 0.16}, "near_atoms_angstrom": {"Hf142": [0.13, 1.79, 0.32], "Ta123": [0.46, -0.21, -2.1], "Hf149": [-2.03, -0.72, 0.24], "O152": [0.89, -1.58, 1.36], "O163": [0.3, 0.84, 2.28], "O154": [-2.04, 1.55, 0.34], "C120": [-1.83, -1.99], "C112": [-0.01, 1.99, -2.0], "O158": [-1.51, -2.67, 0.09], "C105": [-2.38, -2.0], "C111": [2.62, 0.24, -1.99], "O157": [1.9, 2.77, 0.33], "Ta124": [-2.32, 1.51, -2.15], "Hf173": [0.91, -1.15, 3.29], "O169": [-2.42, -0.9, 2.55], "Ta110": [-1.38, -2.77, -2.16], "O138": [-0.52, 3.78, 0.08], "O139": [-3.98, -0.98, -0.01], "C89": [0.4, -0.19, -4.24]}}}, "other_minima_without_the_electronic_search": {"r²SCAN": [{"eV_higher": 0.56}]}, "electrons": {"HSE06": {"those_edges_as_the_layer_of_defects_shifts_them_eV": {"valence": -4.83, "conduction": 0.85}, "peaks_that_it_adds_in_that_gap": "none found", "bader_electrons_gained_by_the_electrode": 0.66, "bader_charges": {"Hf142": 2.25, "Hf149": 2.43, "Ta123": 1.72}, "their_changes_from_the_clean_stack": {"Hf142": -0.34, "Hf149": -0.18, "Ta123": -0.35}, "spin_on_the_near_atoms_muB": 0.0, "shift_of_the_oxide's_bands_eV_by_distance_from_that_interface": {"5 Å": 0.0, "7 Å": 0.01, "10 Å": 0.02, "13 Å": 0.02, "15 Å": 0.02}}, "LAK": {"those_edges_as_the_layer_of_defects_shifts_them_eV": {"valence": -4.19, "conduction": 0.61}, "peaks_that_it_adds_in_that_gap": [{"eV": -1.15, "state": "filled", "states_on_the_near_atoms": 0.4, "mostly_on": ["Hf142", "Hf149"]}], "bader_electrons_gained_by_the_electrode": 0.68, "bader_charges": {"Hf142": 2.25, "Hf149": 2.44, "Ta123": 1.85}, "their_changes_from_the_clean_stack": {"Hf142": -0.35, "Hf149": -0.18, "Ta123": -0.35}, "spin_on_the_near_atoms_muB": 0.0, "shift_of_the_oxide's_bands_eV_by_distance_from_that_interface": {"5 Å": -0.01, "7 Å": 0.01, "10 Å": 0.01, "13 Å": 0.02, "15 Å": 0.02}}, "r²SCAN": {"those_edges_as_the_layer_of_defects_shifts_them_eV": {"valence": -4.03, "conduction": 0.56}, "peaks_that_it_adds_in_that_gap": "none found", "bader_electrons_gained_by_the_electrode": 0.65, "bader_charges": {"Hf142": 2.21, "Hf149": 2.38, "Ta123": 1.71}, "their_changes_from_the_clean_stack": {"Hf142": -0.33, "Hf149": -0.18, "Ta123": -0.33}, "spin_on_the_near_atoms_muB": 0.0, "shift_of_the_oxide's_bands_eV_by_distance_from_that_interface": {"5 Å": -0.01, "7 Å": 0.0, "10 Å": 0.01, "13 Å": 0.02, "15 Å": 0.02}}, "PBEsol": {"those_edges_as_the_layer_of_defects_shifts_them_eV": {"valence": -3.56, "conduction": 0.42}, "peaks_that_it_adds_in_that_gap": "none found", "bader_electrons_gained_by_the_electrode": 0.62, "bader_charges": {"Hf142": 2.12, "Hf149": 2.26, "Ta123": 1.59}, "their_changes_from_the_clean_stack": {"Hf142": -0.3, "Hf149": -0.18, "Ta123": -0.31}, "spin_on_the_near_atoms_muB": 0.0, "shift_of_the_oxide's_bands_eV_by_distance_from_that_interface": {"5 Å": -0.02, "7 Å": -0.01, "10 Å": 0.0, "13 Å": 0.01, "15 Å": 0.01}}}, "run_times": ["search of the defect's forms with the learned potential PET-MAD, 5 runs (309 to 311 atoms): 170 to 667 s each on 16 vCPUs (AMD EPYC, Intel Xeon).", "relaxation with r²SCAN, 20 runs (309 to 311 atoms): 148 to 1,121 s each on 32 vCPUs (AMD EPYC, Intel Xeon).", "single point with r²SCAN, 12 runs (309 to 311 atoms): 501 to 1,803 s each on 32 vCPUs (AMD EPYC, Intel Xeon).", "relaxations with a learned potential, and not DFT, 5 runs (309 to 311 atoms): 8 to 19 s each on one shared H100.", "single point with HSE06, 6 runs (309 to 311 atoms): 294 to 372 s each on one H200.", "single point with LAK, 6 runs (309 to 311 atoms): 1,358 to 2,409 s each on 32 vCPUs (AMD EPYC, Intel Xeon).", "single point with PBEsol, 6 runs (309 to 311 atoms): 833 to 1,373 s each on 32 vCPUs (AMD EPYC, Intel Xeon).", "survey of an interstitial's places with the learned potential PET-MAD, 2 runs (311 atoms): 122 to 309 s each on 16 vCPUs (AMD EPYC)."]}